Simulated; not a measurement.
{"formula": "K3Ti2TaO8", "space_group": "P-3m1", "property": "relaxed structure and formation energy", "method": {"name": "r²SCAN", "program": "dft", "known_error": "On oxides and halides in our tests, it missed measured formation enthalpies by 0.07 eV per atom and volumes by 1% on average. Its competing phases and elements may have used any of our builds. Put on one zero, their energies agreed within 0.13 meV per atom in nine of ten, but about one magnetic run in fifty ended in another state."}, "notes": ["A learned potential took the relaxation's first steps, and DFT finished it. No distortion of lower symmetry was looked for, except any that an order of spins or orbitals brings, so the crystal may be unstable against one.", "The values with spin–orbit coupling rest on a further run, with no atom moved. All the others leave it out.", "The hull is built from a list of measured and predicted phases of these elements, in the same method. Most of those were relaxed by a learned potential and then loosely by DFT, which in a few left the potential's cell as it was.", "In our tests the cohesive energies of 22 transition metals missed by 0.4 eV per atom on average, and a compound carries its elements' errors in proportion.", "A label such as K1 counts that element's sites, in the structure's order.", "The formation energy is relative to bcc K, ω-Ti (lower in r²SCAN than its usual form), bcc Ta and O₂ molecules.", "Our list of phases has no other structure of this formula, so none was compared.", "In a wide-gap oxide of Ti, V, Nb, Ta, Mo or W, the gap in r²SCAN is typically 0 to 15% below the measured edge of absorption, by our tests."], "structure": {"cell": {"a": 5.798, "c": 7.448}, "sites": [["K", "1a", 0, 0, 0], ["K", "2d", "1/3", "2/3", 0.3138], ["Ti", "2d", "1/3", "2/3", 0.7489], ["Ta", "1b", 0, 0, 0.5], ["O", "2d", "1/3", "2/3", 0.9759], ["O", "6i", 0.1608, 0.8392, 0.6557]], "relaxed_in": "r²SCAN", "before_relaxation": {"source": "a calculated one from the Alexandria database", "space_group": "P-3m1", "cell": {"a": 5.872, "c": 7.613}, "sites": [["K", "1a", 0, 0, 0], ["K", "2d", "1/3", "2/3", 0.3006], ["Ti", "2d", "1/3", "2/3", 0.7409], ["Ta", "1b", 0, 0, 0.5], ["O", "2d", "1/3", "2/3", 0.9656], ["O", "6i", 0.1604, 0.8396, 0.6532]]}}, "values": {"formation_energy_eV_per_atom": -2.867, "energy_above_hull_meV_per_atom": 52, "cohesive_energy_eV_per_atom": 5.91, "band_gap_eV": 3.47, "gap_is_direct": false, "least_direct_gap_eV": 3.64, "density_g_per_cm3": 4.0, "volume_Å3_per_atom": 15.49, "magnetic_order": "none", "formation_energy_with_spin_orbit_eV_per_atom": -2.866, "band_gap_with_spin_orbit_eV": 3.38, "least_direct_gap_with_spin_orbit_eV": 3.56, "dimensions_of_bonding": 3, "is_polar": false, "nearest_neighbours_Å": {"Ti–O": 1.69, "Ta–O": 1.99, "K–O": 2.52}, "neighbours": {"K1": "12 O (6 at 3.03 and 6 at 3.35 Å)", "K2": "10 O (1 at 2.52, 6 at 2.91 and 3 at 3.08 Å)", "Ti": "4 O (1 at 1.69 and 3 at 1.87 Å) [TiO₄ tetrahedron, uneven bonds]", "Ta": "6 O at 1.99 Å [TaO₆ octahedron]", "O1": "1 Ti at 1.69 Å and 4 K (1 at 2.52 and 3 at 3.35 Å)", "O2": "1 Ti at 1.87 Å, 1 Ta at 1.99 Å (Ti–O–Ta 166°) and 4 K (2 at 2.91, 1 at 3.03 and 1 at 3.08 Å)"}, "shortest_distances_of_other_pairs_Å": {"K–Ti": 3.24, "K–Ta": 3.62, "Ti–Ta": 3.83}, "lowest_mixture_of_other_formulas": [{"formula": "K2Ti3O7", "space_group": "P2_1/m", "share_of_atoms": 0.429, "formation_energy_eV_per_atom": -3.044, "structure_is_by_analogy": true}, {"formula": "KTaO3", "space_group": "Pm-3m", "share_of_atoms": 0.357, "formation_energy_eV_per_atom": -2.928, "structure_is_from": "the Materials Project"}, {"formula": "K2TiO3", "space_group": "Cmcm", "share_of_atoms": 0.214, "formation_energy_eV_per_atom": -2.655, "structure_is_from": "the Materials Project"}], "energy_above_that_mixture_meV_per_atom": 52}, "notes_on_the_results": {"notes": ["Through its 4 O, Ti shares corners with 3 Ta. Through its 6 O, Ta shares corners with 6 Ti. That count leaves out K.", "No moments survive from a start with parallel spins.", "The band gap is indirect, from M to Γ. The least direct gap lies at a point near k = (0.06, 0, 0.11). Here k is in the reciprocal axes of the conventional cell."]}, "run_times": {"relaxation_and_ground_state": ["The learned potential PET-MAD, first guess at the structure, which DFT may not use (14 atoms): 9 s on 4 vCPUs (AMD EPYC).", "r²SCAN single point, 3 runs (14 atoms): from 8 s (36 k-points) to 18 s (240 k-points) on 4 vCPUs (Intel Xeon), summing to 37 s.", "r²SCAN relaxation (14 atoms, 48 k-points, 4 steps): 12 s on 4 vCPUs (Intel Xeon).", "r²SCAN single point with band energies, 2 runs (14 atoms, 48 k-points): 13 s (bands at 25 k-points) and 16 s (bands at 38 k-points) on 4 vCPUs (Intel Xeon).", "r²SCAN+SOC single point with band energies (14 atoms, 36 k-points, bands at 10 k-points): 9 s on 16 vCPUs (Intel Xeon).", "Together these used 8.2 vCPU-minutes."]}}